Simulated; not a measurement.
{"formula": "C4H14N2O10Te2V2", "space_group": "P2_1/c", "property": "magnetic ground state among collinear orders", "method": {"name": "r²SCAN+U+rVV10 (U = 1 eV on V)", "program": "dft", "known_error": "On oxides and halides with a U in our tests, it told rightly whether a magnet has a net moment or is an antiferromagnet in 158 of 184, missed measured ordered moments by 0.3 μB on average, and gave an order to 10 of 11 that really have none. Its competing phases and elements may have used any of our builds. Put on one zero, their energies agreed within 0.13 meV per atom in nine of ten, but about one magnetic run in fifty ended in another state."}, "notes": ["The values leave out spin–orbit coupling.", "Another structure of this formula may hold other molecules, as an isomer does, and then isn't a form of the same compound.", "In our tests on oxides, the gap in r²SCAN with a U missed measured ones by 0.5 eV on average, and was about as often too wide as too narrow."], "caution": "Some of these results are doubtful; see the notes after them.", "values": {"magnetic_order": "none", "kind_of_order_is_decided_in_this_method": true, "net_moment_μB_per_formula_unit": 0.0}, "structure": {"cell": {"a": 12.424, "b": 5.151, "c": 11.207, "beta": 114.63}, "sites": [["N", "4e", 0.181, 0.2418, 0.4823], ["H", "4e", 0.0032, 0.1358, 0.3726], ["H", "4e", 0.063, 0.1389, 0.7966], ["H", "4e", 0.063, 0.703, 0.4522], ["H", "4e", 0.0794, 0.0771, 0.1421], ["H", "4e", 0.182, 0.1407, 0.5629], ["H", "4e", 0.2227, 0.1325, 0.4362], ["H", "4e", 0.2311, 0.0925, 1.019], ["V", "4e", 0.3108, 0.6656, 0.2799], ["C", "4e", 0.0068, 0.5306, 0.437], ["C", "4e", 0.0579, 0.1912, 0.8882], ["O", "4e", 0.1878, 0.5017, 0.2098], ["O", "4e", 0.2925, 0.5689, 0.8523], ["O", "4e", 0.3134, 0.6828, 0.624], ["O", "4e", 0.3815, 0.022, 0.9486], ["O", "4e", 0.462, 0.532, 0.2812], ["Te", "4e", 0.4516, 0.7214, 0.5917]], "relaxed_in": "r²SCAN+U+rVV10 (U = 1 eV on V)", "starting_structure": "a measured one from the Crystallography Open Database"}, "ground_state": {"method": "r²SCAN+U+rVV10", "program": "dft", "energy_above_hull_meV_per_atom": 175}, "notes_on_the_results": {"notes": ["Another structure of this formula, a measured one (COD 4315628) in space group P-1, lies 5 meV per atom below the crystal.", "No moments survive from a start with parallel spins."]}}